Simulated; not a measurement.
{"formula": "Ba6PtAu2O", "space_group": "P2_1/c", "property": "Bader charges", "method": {"name": "r²SCAN, with Bader's analysis of the density", "program": "our DFT code", "known_error": "In our tests on over 100 crystals, our DFT code's and VASP's mean charges of an element differed by 0.01 e in the median, and by about 0.3 e at most, in perchlorates, where our DFT code's match a calculation with all the electrons."}, "notes": ["Sites are numbered by element in the order of the structure's list, and are given only where an element's atoms differ by 0.05 e or more.", "A Bader charge is not an oxidation state: in a salt it's usually smaller, and in an alloy it also counts how the atoms share the space.", "Our own script averages the atoms' charges, and gives any maximum of the density on a bond between two like atoms of a non-metal or metalloid to those atoms.", "Electrons between the atoms, as in an electride, count as an atom's unless the density has a maximum there.", "The values leave out spin–orbit coupling."], "values": {"mean_charges_e": {"Ba": 1.1, "Pt": -1.67, "Au": -1.72, "O": -1.5}, "charges_of_unlike_sites_e": {"Ba1": 1.13, "Ba2": 1.1, "Ba3": 1.07}, "mean_basin_volumes_Å3": {"Ba": 32.8, "Pt": 39.5, "Au": 48.5, "O": 18.4}}, "structure": {"cell": {"a": 7.606, "b": 8.327, "c": 13.447, "beta": 124.23}, "sites": [["Ba", "4e", 0.1426, 0.1753, 0.4431], ["Ba", "4e", 0.2691, 0.6975, 0.4401], ["Ba", "4e", 0.3817, 0.0329, 0.2651], ["Pt", "2a", 0, 0, 0], ["Au", "4e", 0.207, 0.0972, 0.7493], ["O", "2d", 0.5, 0, 0.5]], "relaxed_in": "r²SCAN", "starting_structure": "a calculated one from the Alexandria database"}, "ground_state": {"method": "r²SCAN", "program": "our DFT code", "energy_above_hull_meV_per_atom": 55, "magnetic_order": "none"}, "run_times": {"this_property": ["Our DFT code, r²SCAN single point with Bader charges (20 atoms, 140 k-points): 48 s on 16 vCPUs (Intel Xeon)."]}}